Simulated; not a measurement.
{"material": "amorphous Ca₀.₈Al₀.₂O₁.₁ on GaN", "family": "amorphous insulators on GaN and silicon carbide", "design": {"channel": "GaN", "host": "Ca", "guest": "Al", "share": 0.2, "nitrogen": 0}, "what": "one periodic stack of amorphous Ca₀.₈Al₀.₂O₁.₁ and GaN(0001), with two interfaces", "formula": "Al12Ca48Ga120H18N120O75", "method": "Quenched from the melt with the learned potential PET-MAD, and partly relaxed in r²SCAN with the channel's inner planes held. The barriers use this stack's line-up, HSE06 edges for the channel, and dielectric-dependent PBE0 edges for the vibrating glass. The channel is two mirrored halves, whose backs are capped with hydrogen and face each other across a gap.", "check_against_measurements": {"summary": "Barriers for holes were compared with 18 photoemission values from three groups, mostly of simple oxides on GaN. A change of insulator within one group's values was 0.63 eV off, against 1.03 eV for predicting no change, but among the metal oxides alone it was hardly better than predicting no change. Barriers for electrons failed the same check (1.6 eV off, no better than no change), and oxynitrides, the interface's own dipole and the other properties are unchecked.", "properties": {"barrier for holes": {"bar": "missed, with an error in a change of 0.63 eV, where 0.5 was allowed and predicting no change gives 1.03", "least_change_taken_as_resolved": "0.65 eV"}}, "failed": {"barrier for electrons": "an error in a change of 1.63 eV, against a bar of 0.50 and 1.60 for predicting no change"}}, "known_limit": "Against 12 measured cases on GaN and SiC, ten of this method's conduction edges were within about 0.8 eV, as often high as low. MgO's was about 3 eV too low, and that of an oxide of Al and Ti 1.5 eV too high. So a change in the barrier for electrons between insulators was no better than predicting none.", "caveats": ["By our own rule, a cell is partly crystallised if its cations' strongest Bragg peak is over half a perfect crystal's. Glassy ones have 0.15 to 0.4 of it, and some lie between.", "The hybrid's gaps of these glasses can miss those of real films by about 2 eV either way. Silica's is 9.9 eV against a measured 8.9 (Afanas'ev and Stesmans, 2000), and MgO's barriers on GaN are 2.3 eV for holes and 0.1 for electrons, against a measured 1.2 and 2.8 (Supardan and colleagues, 2019)."], "quench_ps": 13.8, "partly_crystallised": false, "strongest_bragg_peak_of_the_cations": 0.174, "barriers_ev": {"electrons": 1.928, "holes": 0.392}, "r2scan_gap_at_one_k_point_ev": 1.404, "largest_force_left_ev_angstrom": 0.352, "structure_from_learned_potential": {"lattice_angstrom": [[9.567, 5.524, 0.0], [-9.567, 5.524, 0.0], [0.0, 0.0, 53.644]], "sites_fractional": [["Ga", 0.0029, 0.4998, 0.5252], ["Ga", 0.1658, 0.8311, 0.5247], ["Ga", 0.0041, 0.002, 0.5245], ["Ga", 0.1635, 0.3276, 0.5243], ["Ga", 0.3357, 0.6669, 0.5224], ["Ga", 0.3444, 0.1707, 0.5225], ["Ga", 0.5006, 0.4974, 0.5231], ["Ga", 0.6756, 0.8327, 0.5242], ["Ga", 0.5007, 0.0027, 0.5135], ["Ga", 0.6756, 0.3387, 0.5218], ["Ga", 0.8374, 0.6651, 0.5245], ["Ga", 0.8229, 0.1588, 0.5256], ["N", 0.1687, 0.6669, 0.5114], ["N", 0.3302, 0.9974, 0.5107], ["N", 0.1737, 0.1666, 0.5115], ["N", 0.3329, 0.4981, 0.5119], ["N", 0.5053, 0.8352, 0.5113], ["N", 0.5064, 0.3361, 0.5101], ["N", 0.6682, 0.6641, 0.5116], ["N", 0.8366, 0.0008, 0.5117], ["N", 0.6682, 0.1694, 0.5097], ["N", 0.842, 0.5032, 0.5108], ["N", 0.0028, 0.8344, 0.5119], ["N", 0.9947, 0.3281, 0.513], ["Ga", 0.1658, 0.6663, 0.4751], ["Ga", 0.3293, 0.9993, 0.4736], ["Ga", 0.1668, 0.1665, 0.4751], ["Ga", 0.3329, 0.4987, 0.475], ["Ga", 0.501, 0.8305, 0.4738], ["Ga", 0.5009, 0.334, 0.4743], ["Ga", 0.6674, 0.666, 0.4751], ["Ga", 0.8343, 0.0005, 0.4753], ["Ga", 0.6706, 0.1702, 0.4733], ["Ga", 0.8357, 0.5017, 0.4748], ["Ga", 0.9998, 0.8335, 0.4754], ["Ga", 0.9992, 0.333, 0.4758], ["N", 0.0, 0.5, 0.4627], ["N", 0.1667, 0.8333, 0.4627], ["N", 0.0, 0.0, 0.4627], ["N", 0.1667, 0.3333, 0.4627], ["N", 0.3333, 0.6667, 0.4627], ["N", 0.3333, 0.1667, 0.4627], ["N", 0.5, 0.5, 0.4627], ["N", 0.6667, 0.8333, 0.4627], ["N", 0.5, 0.0, 0.4627], ["N", 0.6667, 0.3333, 0.4627], ["N", 0.8333, 0.6667, 0.4627], ["N", 0.8333, 0.1667, 0.4627], ["Ga", 0.0, 0.5, 0.4262], ["Ga", 0.1667, 0.8333, 0.4262], ["Ga", 0.0, 0.0, 0.4262], ["Ga", 0.1667, 0.3333, 0.4262], ["Ga", 0.3333, 0.6667, 0.4262], ["Ga", 0.3333, 0.1667, 0.4262], ["Ga", 0.5, 0.5, 0.4262], ["Ga", 0.6667, 0.8333, 0.4262], ["Ga", 0.5, 0.0, 0.4262], ["Ga", 0.6667, 0.3333, 0.4262], ["Ga", 0.8333, 0.6667, 0.4262], ["Ga", 0.8333, 0.1667, 0.4262], ["N", 0.1667, 0.6667, 0.4143], ["N", 0.3333, 1.0, 0.4143], ["N", 0.1667, 0.1667, 0.4143], ["N", 0.3333, 0.5, 0.4143], ["N", 0.5, 0.8333, 0.4143], ["N", 0.5, 0.3333, 0.4143], ["N", 0.6667, 0.6667, 0.4143], ["N", 0.8333, 1.0, 0.4143], ["N", 0.6667, 0.1667, 0.4143], ["N", 0.8333, 0.5, 0.4143], ["N", 0.0, 0.8333, 0.4143], ["N", 1.0, 0.3333, 0.4143], ["Ga", 0.1667, 0.6667, 0.3778], ["Ga", 0.3333, 1.0, 0.3778], ["Ga", 0.1667, 0.1667, 0.3778], ["Ga", 0.3333, 0.5, 0.3778], ["Ga", 0.5, 0.8333, 0.3778], ["Ga", 0.5, 0.3333, 0.3778], ["Ga", 0.6667, 0.6667, 0.3778], ["Ga", 0.8333, 1.0, 0.3778], ["Ga", 0.6667, 0.1667, 0.3778], ["Ga", 0.8333, 0.5, 0.3778], ["Ga", 0.0, 0.8333, 0.3778], ["Ga", 1.0, 0.3333, 0.3778], ["N", 0.0, 0.5, 0.3659], ["N", 0.1667, 0.8333, 0.3659], ["N", 0.0, 0.0, 0.3659], ["N", 0.1667, 0.3333, 0.3659], ["N", 0.3333, 0.6667, 0.3659], ["N", 0.3333, 0.1667, 0.3659], ["N", 0.5, 0.5, 0.3659], ["N", 0.6667, 0.8333, 0.3659], ["N", 0.5, 0.0, 0.3659], ["N", 0.6667, 0.3333, 0.3659], ["N", 0.8333, 0.6667, 0.3659], ["N", 0.8333, 0.1667, 0.3659], ["Ga", 0.0, 0.5, 0.3294], ["Ga", 0.1667, 0.8333, 0.3294], ["Ga", 0.0, 0.0, 0.3294], ["Ga", 0.1667, 0.3333, 0.3294], ["Ga", 0.3333, 0.6667, 0.3294], ["Ga", 0.3333, 0.1667, 0.3294], ["Ga", 0.5, 0.5, 0.3294], ["Ga", 0.6667, 0.8333, 0.3294], ["Ga", 0.5, 0.0, 0.3294], ["Ga", 0.6667, 0.3333, 0.3294], ["Ga", 0.8333, 0.6667, 0.3294], ["Ga", 0.8333, 0.1667, 0.3294], ["N", 0.1667, 0.6667, 0.3174], ["N", 0.3333, 1.0, 0.3174], ["N", 0.1667, 0.1667, 0.3174], ["N", 0.3333, 0.5, 0.3174], ["N", 0.5, 0.8333, 0.3174], ["N", 0.5, 0.3333, 0.3174], ["N", 0.6667, 0.6667, 0.3174], ["N", 0.8333, 1.0, 0.3174], ["N", 0.6667, 0.1667, 0.3174], ["N", 0.8333, 0.5, 0.3174], ["N", 0.0, 0.8333, 0.3174], ["N", 1.0, 0.3333, 0.3174], ["H", 0.3333, 1.0, 0.2984], ["H", 0.1667, 0.1667, 0.2984], ["H", 0.3333, 0.5, 0.2984], ["H", 0.5, 0.8333, 0.2984], ["H", 0.6667, 0.6667, 0.2984], ["H", 0.6667, 0.1667, 0.2984], ["H", 0.8333, 0.5, 0.2984], ["H", 0.0, 0.8333, 0.2984], ["H", 1.0, 0.3333, 0.2984], ["Ga", 0.9937, 0.4892, 0.997], ["Ga", 0.1695, 0.8378, 0.9979], ["Ga", 0.9927, 0.0026, 0.9981], ["Ga", 0.1708, 0.3306, 0.9978], ["Ga", 0.327, 0.6614, 0.0061], ["Ga", 0.3356, 0.1687, 0.9968], ["Ga", 0.5045, 0.504, 0.9976], ["Ga", 0.6615, 0.8313, 0.0103], ["Ga", 0.5053, 0.9963, 0.9967], ["Ga", 0.6615, 0.3269, 0.9972], ["Ga", 0.8414, 0.6702, 0.9974], ["Ga", 0.8299, 0.1664, 0.0075], ["N", 0.1598, 0.6622, 0.011], ["N", 0.3403, 0.002, 0.0103], ["N", 0.165, 0.1635, 0.0109], ["N", 0.3346, 0.4981, 0.0116], ["N", 0.4928, 0.8286, 0.0138], ["N", 0.4993, 0.3363, 0.0109], ["N", 0.6712, 0.668, 0.012], ["N", 0.8291, 0.9989, 0.0141], ["N", 0.6627, 0.164, 0.0126], ["N", 0.8314, 0.4975, 0.0102], ["N", 0.0015, 0.8386, 0.011], ["N", 0.0025, 0.3294, 0.0119], ["Ga", 0.1631, 0.6666, 0.0483], ["Ga", 0.334, 0.0011, 0.0468], ["Ga", 0.1674, 0.166, 0.0473], ["Ga", 0.3339, 0.4976, 0.0485], ["Ga", 0.4972, 0.8346, 0.0504], ["Ga", 0.4993, 0.3326, 0.0472], ["Ga", 0.6675, 0.6622, 0.049], ["Ga", 0.8365, 0.0013, 0.0507], ["Ga", 0.6635, 0.1669, 0.0489], ["Ga", 0.8325, 0.499, 0.0469], ["Ga", 0.0002, 0.834, 0.0473], ["Ga", 0.0033, 0.3359, 0.0487], ["N", 0.0, 0.5, 0.0603], ["N", 0.1667, 0.8333, 0.0603], ["N", 0.0, 0.0, 0.0603], ["N", 0.1667, 0.3333, 0.0603], ["N", 0.3333, 0.6667, 0.0603], ["N", 0.3333, 0.1667, 0.0603], ["N", 0.5, 0.5, 0.0603], ["N", 0.6667, 0.8333, 0.0603], ["N", 0.5, 0.0, 0.0603], ["N", 0.6667, 0.3333, 0.0603], ["N", 0.8333, 0.6667, 0.0603], ["N", 0.8333, 0.1667, 0.0603], ["Ga", 0.0, 0.5, 0.0968], ["Ga", 0.1667, 0.8333, 0.0968], ["Ga", 0.0, 0.0, 0.0968], ["Ga", 0.1667, 0.3333, 0.0968], ["Ga", 0.3333, 0.6667, 0.0968], ["Ga", 0.3333, 0.1667, 0.0968], ["Ga", 0.5, 0.5, 0.0968], ["Ga", 0.6667, 0.8333, 0.0968], ["Ga", 0.5, 0.0, 0.0968], ["Ga", 0.6667, 0.3333, 0.0968], ["Ga", 0.8333, 0.6667, 0.0968], ["Ga", 0.8333, 0.1667, 0.0968], ["N", 0.1667, 0.6667, 0.1088], ["N", 0.3333, 1.0, 0.1088], ["N", 0.1667, 0.1667, 0.1088], ["N", 0.3333, 0.5, 0.1088], ["N", 0.5, 0.8333, 0.1088], ["N", 0.5, 0.3333, 0.1088], ["N", 0.6667, 0.6667, 0.1088], ["N", 0.8333, 1.0, 0.1088], ["N", 0.6667, 0.1667, 0.1088], ["N", 0.8333, 0.5, 0.1088], ["N", 0.0, 0.8333, 0.1088], ["N", 1.0, 0.3333, 0.1088], ["Ga", 0.1667, 0.6667, 0.1452], ["Ga", 0.3333, 1.0, 0.1452], ["Ga", 0.1667, 0.1667, 0.1452], ["Ga", 0.3333, 0.5, 0.1452], ["Ga", 0.5, 0.8333, 0.1452], ["Ga", 0.5, 0.3333, 0.1452], ["Ga", 0.6667, 0.6667, 0.1452], ["Ga", 0.8333, 1.0, 0.1452], ["Ga", 0.6667, 0.1667, 0.1452], ["Ga", 0.8333, 0.5, 0.1452], ["Ga", 0.0, 0.8333, 0.1452], ["Ga", 1.0, 0.3333, 0.1452], ["N", 0.0, 0.5, 0.1572], ["N", 0.1667, 0.8333, 0.1572], ["N", 0.0, 0.0, 0.1572], ["N", 0.1667, 0.3333, 0.1572], ["N", 0.3333, 0.6667, 0.1572], ["N", 0.3333, 0.1667, 0.1572], ["N", 0.5, 0.5, 0.1572], ["N", 0.6667, 0.8333, 0.1572], ["N", 0.5, 0.0, 0.1572], ["N", 0.6667, 0.3333, 0.1572], ["N", 0.8333, 0.6667, 0.1572], ["N", 0.8333, 0.1667, 0.1572], ["Ga", 0.0, 0.5, 0.1937], ["Ga", 0.1667, 0.8333, 0.1937], ["Ga", 0.0, 0.0, 0.1937], ["Ga", 0.1667, 0.3333, 0.1937], ["Ga", 0.3333, 0.6667, 0.1937], ["Ga", 0.3333, 0.1667, 0.1937], ["Ga", 0.5, 0.5, 0.1937], ["Ga", 0.6667, 0.8333, 0.1937], ["Ga", 0.5, 0.0, 0.1937], ["Ga", 0.6667, 0.3333, 0.1937], ["Ga", 0.8333, 0.6667, 0.1937], ["Ga", 0.8333, 0.1667, 0.1937], ["N", 0.1667, 0.6667, 0.2056], ["N", 0.3333, 1.0, 0.2056], ["N", 0.1667, 0.1667, 0.2056], ["N", 0.3333, 0.5, 0.2056], ["N", 0.5, 0.8333, 0.2056], ["N", 0.5, 0.3333, 0.2056], ["N", 0.6667, 0.6667, 0.2056], ["N", 0.8333, 1.0, 0.2056], ["N", 0.6667, 0.1667, 0.2056], ["N", 0.8333, 0.5, 0.2056], ["N", 0.0, 0.8333, 0.2056], ["N", 1.0, 0.3333, 0.2056], ["H", 0.3333, 1.0, 0.2246], ["H", 0.1667, 0.1667, 0.2246], ["H", 0.3333, 0.5, 0.2246], ["H", 0.5, 0.8333, 0.2246], ["H", 0.6667, 0.6667, 0.2246], ["H", 0.6667, 0.1667, 0.2246], ["H", 0.8333, 0.5, 0.2246], ["H", 0.0, 0.8333, 0.2246], ["H", 1.0, 0.3333, 0.2246], ["Ca", 0.8594, 0.7096, 0.7462], ["Ca", 0.5828, 0.7686, 0.7476], ["O", 0.1314, 0.7997, 0.8334], ["Ca", 0.9957, 0.8428, 0.5828], ["O", 0.7153, 0.0576, 0.6509], ["O", 0.4804, 0.6283, 0.6087], ["Al", 0.5882, 0.0694, 0.6687], ["Ca", 0.2208, 0.1552, 0.5777], ["O", 0.9075, 0.8252, 0.7086], ["O", 0.8386, 0.6843, 0.9635], ["O", 0.3639, 0.0549, 0.708], ["O", 0.3959, 0.0635, 0.8056], ["O", 0.7174, 0.7581, 0.6555], ["Ca", 0.3497, 0.168, 0.7409], ["Ca", 0.7458, 0.161, 0.7289], ["Ca", 0.3595, 0.376, 0.9401], ["Ca", 0.3084, 0.4829, 0.5801], ["Ca", 0.4557, 0.7102, 0.8954], ["O", 0.985, 0.4513, 0.9641], ["O", 0.1222, 0.0875, 0.7256], ["O", 0.1919, 0.2791, 0.6112], ["Al", 0.4869, 0.4686, 0.883], ["Ca", 0.1362, 0.8777, 0.697], ["O", 0.6568, 0.8194, 0.5579], ["O", 0.3333, 0.4637, 0.8956], ["O", 0.7618, 0.12, 0.5582], ["O", 0.8438, 0.5328, 0.9154], ["O", 0.9074, 0.4169, 0.875], ["O", 0.5276, 0.5456, 0.9644], ["Ca", 0.9019, 0.665, 0.8317], ["O", 0.4985, 0.9176, 0.686], ["O", 0.0252, 0.2463, 0.8543], ["Ca", 0.6225, 0.5519, 0.6328], ["O", 0.7915, 0.4315, 0.8174], ["Al", 0.9907, 0.105, 0.8738], ["O", 0.109, 0.045, 0.8687], ["Al", 0.1843, 0.6755, 0.5694], ["O", 0.864, 0.386, 0.6268], ["O", 0.8307, 0.6829, 0.6101], ["O", 0.5454, 0.9657, 0.9656], ["Ca", 0.6624, 0.6573, 0.5788], ["O", 0.1093, 0.7804, 0.6561], ["Ca", 0.4866, 0.2486, 0.6833], ["O", 0.1033, 0.0917, 0.658], ["Ca", 0.1647, 0.8585, 0.8799], ["O", 0.8042, 0.4861, 0.7427], ["O", 0.2518, 0.7748, 0.7133], ["Ca", 0.0375, 0.6407, 0.9421], ["Ca", 0.9408, 0.8289, 0.6447], ["O", 0.5342, 0.9667, 0.7389], ["Ca", 0.8812, 0.2737, 0.6624], ["O", 0.3971, 0.1797, 0.5562], ["O", 0.1647, 0.0053, 0.6113], ["O", 0.9302, 0.6944, 0.8733], ["Ca", 0.1211, 0.9894, 0.8279], ["O", 0.8858, 0.8701, 0.8176], ["Ca", 0.1034, 0.4018, 0.8861], ["Al", 0.4148, 0.929, 0.7142], ["Ca", 0.7871, 0.7579, 0.8908], ["Al", 0.524, 0.0411, 0.8718], ["O", 0.3207, 0.6575, 0.6462], ["O", 0.9251, 0.0196, 0.6135], ["Al", 0.5364, 0.3378, 0.5682], ["O", 0.6332, 0.2865, 0.9646], ["O", 0.8309, 0.9071, 0.7516], ["Ca", 0.3212, 0.1677, 0.8852], ["Ca", 0.5427, 0.9204, 0.568], ["O", 0.5112, 0.8775, 0.8663], ["Ca", 0.9779, 0.2452, 0.9481], ["Al", 0.3865, 0.717, 0.6166], ["Ca", 0.7014, 0.8958, 0.6255], ["O", 0.4774, 0.4318, 0.6642], ["O", 0.0161, 0.0139, 0.5585], ["Al", 0.9375, 0.9807, 0.725], ["O", 0.6601, 0.8114, 0.9183], ["Ca", 0.6996, 0.8872, 0.686], ["Ca", 0.8417, 0.4974, 0.586], ["Ca", 0.3293, 0.6694, 0.6886], ["Ca", 0.6668, 0.8389, 0.8411], ["Ca", 0.684, 0.4783, 0.9442], ["Ca", 0.0844, 0.5783, 0.6404], ["Ca", 0.7378, 0.0264, 0.9036], ["O", 0.2567, 0.0104, 0.915], ["O", 0.6879, 0.3531, 0.5556], ["O", 0.3656, 0.0234, 0.8619], ["O", 0.8406, 0.6632, 0.5583], ["Ca", 0.4619, 0.0837, 0.9412], ["O", 0.5822, 0.1077, 0.9026], ["Ca", 0.7929, 0.3737, 0.7782], ["O", 0.1804, 0.34, 0.9642], ["O", 0.6319, 0.5923, 0.7477], ["Ca", 0.7052, 0.7907, 0.9559], ["O", 0.5604, 0.2802, 0.7645], ["Al", 0.9565, 0.5736, 0.89], ["O", 0.5264, 0.7078, 0.708], ["O", 0.5841, 0.3705, 0.5998], ["Ca", 0.6003, 0.57, 0.6983], ["O", 0.941, 0.0163, 0.9657], ["O", 0.4873, 0.1141, 0.6492], ["O", 0.2173, 0.658, 0.6014], ["Ca", 0.3578, 0.8857, 0.8285], ["O", 0.3271, 0.1724, 0.9629], ["O", 0.5953, 0.8915, 0.802], ["O", 0.3374, 0.6826, 0.557], ["O", 0.6485, 0.1774, 0.8531], ["Ca", 0.1037, 0.2066, 0.6918], ["O", 0.4923, 0.349, 0.8621], ["Ca", 0.5503, 0.0473, 0.7797], ["Ca", 0.2924, 0.9346, 0.6333], ["O", 0.1778, 0.8246, 0.5596], ["Ca", 0.8637, 0.3011, 0.8403], ["O", 0.5287, 0.3995, 0.9106], ["O", 0.5049, 0.36, 0.7187], ["O", 0.1303, 0.6431, 0.9007], ["O", 0.821, 0.9592, 0.8723], ["O", 0.9836, 0.1805, 0.906], ["Ca", 0.1306, 0.9975, 0.9466], ["Al", 0.0991, 0.1101, 0.6258], ["Al", 0.6217, 0.4269, 0.7444], ["Ca", 0.5407, 0.2595, 0.8282], ["Ca", 0.8184, 0.9906, 0.7891], ["O", 0.6882, 0.2173, 0.6878], ["O", 0.5856, 0.6415, 0.8713], ["O", 0.7884, 0.1736, 0.7717], ["O", 0.4941, 0.896, 0.6091], ["O", 0.1141, 0.3992, 0.671], ["Ca", 0.6431, 0.2186, 0.6189], ["O", 0.0294, 0.5248, 0.5598], ["O", 0.1564, 0.3085, 0.5581], ["Ca", 0.2917, 0.4268, 0.6457], ["Ca", 0.6769, 0.3351, 0.8879], ["Ca", 0.9501, 0.158, 0.5791], ["O", 0.4903, 0.4664, 0.5581], ["O", 0.8781, 0.0796, 0.7071], ["O", 0.1666, 0.8346, 0.9645]]}, "structure_after_r2scan": {"lattice_angstrom": [[9.567, 5.524, 0.0], [-9.567, 5.524, 0.0], [0.0, 0.0, 53.644]], "sites_fractional": [["Ga", 0.0022, 0.4992, 0.5254], ["Ga", 0.1657, 0.8298, 0.5246], ["Ga", 0.004, 0.0018, 0.525], ["Ga", 0.1642, 0.328, 0.5246], ["Ga", 0.3355, 0.6665, 0.5226], ["Ga", 0.3437, 0.1703, 0.5231], ["Ga", 0.5003, 0.4969, 0.5235], ["Ga", 0.6748, 0.8321, 0.5244], ["Ga", 0.5012, 0.0027, 0.514], ["Ga", 0.6751, 0.3383, 0.5222], ["Ga", 0.8361, 0.6641, 0.5247], ["Ga", 0.8238, 0.1585, 0.5256], ["N", 0.1683, 0.666, 0.5113], ["N", 0.3304, 0.9973, 0.511], ["N", 0.1733, 0.1661, 0.5117], ["N", 0.3334, 0.4981, 0.5119], ["N", 0.5048, 0.8348, 0.5113], ["N", 0.5058, 0.3352, 0.5103], ["N", 0.6676, 0.6634, 0.5117], ["N", 0.8369, 0.9999, 0.5118], ["N", 0.6686, 0.1694, 0.5099], ["N", 0.8414, 0.5027, 0.511], ["N", 0.0026, 0.8341, 0.5122], ["N", 0.9954, 0.3283, 0.513], ["Ga", 0.1657, 0.6661, 0.4752], ["Ga", 0.3293, 0.9994, 0.4739], ["Ga", 0.1668, 0.1665, 0.4754], ["Ga", 0.333, 0.4986, 0.4752], ["Ga", 0.501, 0.8306, 0.474], ["Ga", 0.5008, 0.3341, 0.4745], ["Ga", 0.6672, 0.6658, 0.4753], ["Ga", 0.8344, 0.0004, 0.4755], ["Ga", 0.6706, 0.1703, 0.4735], ["Ga", 0.8357, 0.5017, 0.475], ["Ga", 0.9997, 0.8335, 0.4757], ["Ga", 0.9993, 0.3331, 0.476], ["N", 0.0, 0.5, 0.4627], ["N", 0.1667, 0.8333, 0.4627], ["N", 0.0, 0.0, 0.4627], ["N", 0.1667, 0.3333, 0.4627], ["N", 0.3333, 0.6667, 0.4627], ["N", 0.3333, 0.1667, 0.4627], ["N", 0.5, 0.5, 0.4627], ["N", 0.6667, 0.8333, 0.4627], ["N", 0.5, 0.0, 0.4627], ["N", 0.6667, 0.3333, 0.4627], ["N", 0.8333, 0.6667, 0.4627], ["N", 0.8333, 0.1667, 0.4627], ["Ga", 0.0, 0.5, 0.4262], ["Ga", 0.1667, 0.8333, 0.4262], ["Ga", 0.0, 0.0, 0.4262], ["Ga", 0.1667, 0.3333, 0.4262], ["Ga", 0.3333, 0.6667, 0.4262], ["Ga", 0.3333, 0.1667, 0.4262], ["Ga", 0.5, 0.5, 0.4262], ["Ga", 0.6667, 0.8333, 0.4262], ["Ga", 0.5, 0.0, 0.4262], ["Ga", 0.6667, 0.3333, 0.4262], ["Ga", 0.8333, 0.6667, 0.4262], ["Ga", 0.8333, 0.1667, 0.4262], ["N", 0.1667, 0.6667, 0.4143], ["N", 0.3333, 1.0, 0.4143], ["N", 0.1667, 0.1667, 0.4143], ["N", 0.3333, 0.5, 0.4143], ["N", 0.5, 0.8333, 0.4143], ["N", 0.5, 0.3333, 0.4143], ["N", 0.6667, 0.6667, 0.4143], ["N", 0.8333, 1.0, 0.4143], ["N", 0.6667, 0.1667, 0.4143], ["N", 0.8333, 0.5, 0.4143], ["N", 0.0, 0.8333, 0.4143], ["N", 1.0, 0.3333, 0.4143], ["Ga", 0.1667, 0.6667, 0.3778], ["Ga", 0.3333, 1.0, 0.3778], ["Ga", 0.1667, 0.1667, 0.3778], ["Ga", 0.3333, 0.5, 0.3778], ["Ga", 0.5, 0.8333, 0.3778], ["Ga", 0.5, 0.3333, 0.3778], ["Ga", 0.6667, 0.6667, 0.3778], ["Ga", 0.8333, 1.0, 0.3778], ["Ga", 0.6667, 0.1667, 0.3778], ["Ga", 0.8333, 0.5, 0.3778], ["Ga", 0.0, 0.8333, 0.3778], ["Ga", 1.0, 0.3333, 0.3778], ["N", 0.0, 0.5, 0.3659], ["N", 0.1667, 0.8333, 0.3659], ["N", 0.0, 0.0, 0.3659], ["N", 0.1667, 0.3333, 0.3659], ["N", 0.3333, 0.6667, 0.3659], ["N", 0.3333, 0.1667, 0.3659], ["N", 0.5, 0.5, 0.3659], ["N", 0.6667, 0.8333, 0.3659], ["N", 0.5, 0.0, 0.3659], ["N", 0.6667, 0.3333, 0.3659], ["N", 0.8333, 0.6667, 0.3659], ["N", 0.8333, 0.1667, 0.3659], ["Ga", 0.0, 0.5, 0.3294], ["Ga", 0.1667, 0.8333, 0.3294], ["Ga", 0.0, 0.0, 0.3294], ["Ga", 0.1667, 0.3333, 0.3294], ["Ga", 0.3333, 0.6667, 0.3294], ["Ga", 0.3333, 0.1667, 0.3294], ["Ga", 0.5, 0.5, 0.3294], ["Ga", 0.6667, 0.8333, 0.3294], ["Ga", 0.5, 0.0, 0.3294], ["Ga", 0.6667, 0.3333, 0.3294], ["Ga", 0.8333, 0.6667, 0.3294], ["Ga", 0.8333, 0.1667, 0.3294], ["N", 0.1667, 0.6667, 0.3174], ["N", 0.3333, 1.0, 0.3174], ["N", 0.1667, 0.1667, 0.3174], ["N", 0.3333, 0.5, 0.3174], ["N", 0.5, 0.8333, 0.3174], ["N", 0.5, 0.3333, 0.3174], ["N", 0.6667, 0.6667, 0.3174], ["N", 0.8333, 1.0, 0.3174], ["N", 0.6667, 0.1667, 0.3174], ["N", 0.8333, 0.5, 0.3174], ["N", 0.0, 0.8333, 0.3174], ["N", 1.0, 0.3333, 0.3174], ["H", 0.3333, 1.0, 0.2984], ["H", 0.1667, 0.1667, 0.2984], ["H", 0.3333, 0.5, 0.2984], ["H", 0.5, 0.8333, 0.2984], ["H", 0.6667, 0.6667, 0.2984], ["H", 0.6667, 0.1667, 0.2984], ["H", 0.8333, 0.5, 0.2984], ["H", 0.0, 0.8333, 0.2984], ["H", 1.0, 0.3333, 0.2984], ["Ga", 0.9921, 0.4893, 0.9967], ["Ga", 0.1679, 0.8362, 0.9974], ["Ga", 0.9928, 0.0063, 0.9981], ["Ga", 0.1695, 0.332, 0.9971], ["Ga", 0.3269, 0.6624, 0.0057], ["Ga", 0.3321, 0.1674, 0.9967], ["Ga", 0.5021, 0.5036, 0.9979], ["Ga", 0.6619, 0.8316, 0.0102], ["Ga", 0.5029, 0.9963, 0.9967], ["Ga", 0.6584, 0.3276, 0.9967], ["Ga", 0.8389, 0.6749, 0.997], ["Ga", 0.83, 0.1668, 0.0061], ["N", 0.1592, 0.6623, 0.0109], ["N", 0.3378, 0.0011, 0.0102], ["N", 0.1646, 0.166, 0.011], ["N", 0.333, 0.4986, 0.0117], ["N", 0.4934, 0.8297, 0.0136], ["N", 0.4964, 0.3351, 0.0109], ["N", 0.6688, 0.6674, 0.0124], ["N", 0.8286, 0.9997, 0.0141], ["N", 0.663, 0.1653, 0.012], ["N", 0.83, 0.5, 0.0096], ["N", 0.0017, 0.8411, 0.0107], ["N", 0.0018, 0.3305, 0.0118], ["Ga", 0.1628, 0.6665, 0.048], ["Ga", 0.3335, 0.001, 0.0467], ["Ga", 0.1674, 0.1666, 0.0471], ["Ga", 0.3335, 0.4975, 0.0483], ["Ga", 0.4971, 0.8345, 0.0502], ["Ga", 0.4989, 0.3324, 0.047], ["Ga", 0.6673, 0.6623, 0.0489], ["Ga", 0.8366, 0.0019, 0.0504], ["Ga", 0.6639, 0.1672, 0.0484], ["Ga", 0.8322, 0.4995, 0.0465], ["Ga", 0.0003, 0.8345, 0.047], ["Ga", 0.003, 0.3355, 0.0483], ["N", 0.0, 0.5, 0.0603], ["N", 0.1667, 0.8333, 0.0603], ["N", 0.0, 0.0, 0.0603], ["N", 0.1667, 0.3333, 0.0603], ["N", 0.3333, 0.6667, 0.0603], ["N", 0.3333, 0.1667, 0.0603], ["N", 0.5, 0.5, 0.0603], ["N", 0.6667, 0.8333, 0.0603], ["N", 0.5, 0.0, 0.0603], ["N", 0.6667, 0.3333, 0.0603], ["N", 0.8333, 0.6667, 0.0603], ["N", 0.8333, 0.1667, 0.0603], ["Ga", 0.0, 0.5, 0.0968], ["Ga", 0.1667, 0.8333, 0.0968], ["Ga", 0.0, 0.0, 0.0968], ["Ga", 0.1667, 0.3333, 0.0968], ["Ga", 0.3333, 0.6667, 0.0968], ["Ga", 0.3333, 0.1667, 0.0968], ["Ga", 0.5, 0.5, 0.0968], ["Ga", 0.6667, 0.8333, 0.0968], ["Ga", 0.5, 0.0, 0.0968], ["Ga", 0.6667, 0.3333, 0.0968], ["Ga", 0.8333, 0.6667, 0.0968], ["Ga", 0.8333, 0.1667, 0.0968], ["N", 0.1667, 0.6667, 0.1088], ["N", 0.3333, 1.0, 0.1088], ["N", 0.1667, 0.1667, 0.1088], ["N", 0.3333, 0.5, 0.1088], ["N", 0.5, 0.8333, 0.1088], ["N", 0.5, 0.3333, 0.1088], ["N", 0.6667, 0.6667, 0.1088], ["N", 0.8333, 1.0, 0.1088], ["N", 0.6667, 0.1667, 0.1088], ["N", 0.8333, 0.5, 0.1088], ["N", 0.0, 0.8333, 0.1088], ["N", 1.0, 0.3333, 0.1088], ["Ga", 0.1667, 0.6667, 0.1452], ["Ga", 0.3333, 1.0, 0.1452], ["Ga", 0.1667, 0.1667, 0.1452], ["Ga", 0.3333, 0.5, 0.1452], ["Ga", 0.5, 0.8333, 0.1452], ["Ga", 0.5, 0.3333, 0.1452], ["Ga", 0.6667, 0.6667, 0.1452], ["Ga", 0.8333, 1.0, 0.1452], ["Ga", 0.6667, 0.1667, 0.1452], ["Ga", 0.8333, 0.5, 0.1452], ["Ga", 0.0, 0.8333, 0.1452], ["Ga", 1.0, 0.3333, 0.1452], ["N", 0.0, 0.5, 0.1572], ["N", 0.1667, 0.8333, 0.1572], ["N", 0.0, 0.0, 0.1572], ["N", 0.1667, 0.3333, 0.1572], ["N", 0.3333, 0.6667, 0.1572], ["N", 0.3333, 0.1667, 0.1572], ["N", 0.5, 0.5, 0.1572], ["N", 0.6667, 0.8333, 0.1572], ["N", 0.5, 0.0, 0.1572], ["N", 0.6667, 0.3333, 0.1572], ["N", 0.8333, 0.6667, 0.1572], ["N", 0.8333, 0.1667, 0.1572], ["Ga", 0.0, 0.5, 0.1937], ["Ga", 0.1667, 0.8333, 0.1937], ["Ga", 0.0, 0.0, 0.1937], ["Ga", 0.1667, 0.3333, 0.1937], ["Ga", 0.3333, 0.6667, 0.1937], ["Ga", 0.3333, 0.1667, 0.1937], ["Ga", 0.5, 0.5, 0.1937], ["Ga", 0.6667, 0.8333, 0.1937], ["Ga", 0.5, 0.0, 0.1937], ["Ga", 0.6667, 0.3333, 0.1937], ["Ga", 0.8333, 0.6667, 0.1937], ["Ga", 0.8333, 0.1667, 0.1937], ["N", 0.1667, 0.6667, 0.2056], ["N", 0.3333, 1.0, 0.2056], ["N", 0.1667, 0.1667, 0.2056], ["N", 0.3333, 0.5, 0.2056], ["N", 0.5, 0.8333, 0.2056], ["N", 0.5, 0.3333, 0.2056], ["N", 0.6667, 0.6667, 0.2056], ["N", 0.8333, 1.0, 0.2056], ["N", 0.6667, 0.1667, 0.2056], ["N", 0.8333, 0.5, 0.2056], ["N", 0.0, 0.8333, 0.2056], ["N", 1.0, 0.3333, 0.2056], ["H", 0.3333, 1.0, 0.2246], ["H", 0.1667, 0.1667, 0.2246], ["H", 0.3333, 0.5, 0.2246], ["H", 0.5, 0.8333, 0.2246], ["H", 0.6667, 0.6667, 0.2246], ["H", 0.6667, 0.1667, 0.2246], ["H", 0.8333, 0.5, 0.2246], ["H", 0.0, 0.8333, 0.2246], ["H", 1.0, 0.3333, 0.2246], ["Ca", 0.8217, 0.7344, 0.7576], ["Ca", 0.5362, 0.7665, 0.7475], ["O", 0.1167, 0.7911, 0.8335], ["Ca", 0.9984, 0.8374, 0.5817], ["O", 0.6986, 0.0685, 0.6535], ["O", 0.4802, 0.6345, 0.6093], ["Al", 0.5735, 0.0767, 0.6725], ["Ca", 0.2188, 0.1548, 0.5793], ["O", 0.8921, 0.8312, 0.7153], ["O", 0.8306, 0.7023, 0.9637], ["O", 0.3267, 0.0484, 0.7114], ["O", 0.3498, 0.0595, 0.8059], ["O", 0.7228, 0.7786, 0.6546], ["Ca", 0.3196, 0.1699, 0.7446], ["Ca", 0.7248, 0.1296, 0.7323], ["Ca", 0.3633, 0.3749, 0.94], ["Ca", 0.3073, 0.4827, 0.5816], ["Ca", 0.4091, 0.6972, 0.8957], ["O", 0.9839, 0.4473, 0.9641], ["O", 0.0968, 0.111, 0.7317], ["O", 0.1964, 0.29, 0.6102], ["Al", 0.4676, 0.4679, 0.8832], ["Ca", 0.101, 0.8493, 0.7009], ["O", 0.6533, 0.8169, 0.5579], ["O", 0.3036, 0.4281, 0.8968], ["O", 0.7649, 0.119, 0.5581], ["O", 0.8609, 0.525, 0.9171], ["O", 0.8968, 0.4122, 0.8734], ["O", 0.5215, 0.5458, 0.9649], ["Ca", 0.8872, 0.6623, 0.8302], ["O", 0.4829, 0.9243, 0.6896], ["O", 0.9868, 0.2232, 0.8509], ["Ca", 0.6173, 0.5665, 0.6353], ["O", 0.7657, 0.431, 0.8181], ["Al", 0.9578, 0.0815, 0.8698], ["O", 0.0802, 0.0296, 0.8631], ["Al", 0.1833, 0.6728, 0.5697], ["O", 0.8585, 0.3916, 0.6304], ["O", 0.8307, 0.6846, 0.6097], ["O", 0.5366, 0.9632, 0.9655], ["Ca", 0.6597, 0.6572, 0.5799], ["O", 0.0936, 0.7816, 0.6585], ["Ca", 0.4651, 0.2508, 0.6876], ["O", 0.1392, 0.1682, 0.6588], ["Ca", 0.1378, 0.8572, 0.8766], ["O", 0.7723, 0.5176, 0.7482], ["O", 0.234, 0.766, 0.7154], ["Ca", 0.0593, 0.6338, 0.9398], ["Ca", 0.9377, 0.8336, 0.6414], ["O", 0.4993, 0.9644, 0.7423], ["Ca", 0.8709, 0.2756, 0.6687], ["O", 0.3932, 0.1798, 0.5568], ["O", 0.1501, 0.0059, 0.6147], ["O", 0.9038, 0.6787, 0.8738], ["Ca", 0.1169, 0.9822, 0.8211], ["O", 0.891, 0.8543, 0.8035], ["Ca", 0.079, 0.3764, 0.8824], ["Al", 0.3872, 0.929, 0.7166], ["Ca", 0.7452, 0.733, 0.8902], ["Al", 0.499, 0.0489, 0.873], ["O", 0.3164, 0.6656, 0.6472], ["O", 0.9256, 0.0428, 0.6165], ["Al", 0.5352, 0.3376, 0.5688], ["O", 0.6233, 0.2914, 0.9641], ["O", 0.7793, 0.9354, 0.7492], ["Ca", 0.2792, 0.1633, 0.8826], ["Ca", 0.5432, 0.9211, 0.569], ["O", 0.4892, 0.8842, 0.8702], ["Ca", 0.9822, 0.2397, 0.9457], ["Al", 0.3825, 0.7192, 0.6174], ["Ca", 0.6998, 0.9189, 0.6272], ["O", 0.4828, 0.4456, 0.6673], ["O", 0.016, 0.0136, 0.5592], ["Al", 0.917, 0.993, 0.7266], ["O", 0.6255, 0.8022, 0.9172], ["Ca", 0.6845, 0.8871, 0.6865], ["Ca", 0.8363, 0.4938, 0.5876], ["Ca", 0.3143, 0.6669, 0.6895], ["Ca", 0.6098, 0.8273, 0.8431], ["Ca", 0.6997, 0.4925, 0.944], ["Ca", 0.0767, 0.576, 0.6433], ["Ca", 0.7073, 0.0137, 0.9003], ["O", 0.2306, 0.011, 0.9133], ["O", 0.6857, 0.3519, 0.556], ["O", 0.3429, 0.0263, 0.8615], ["O", 0.8372, 0.6618, 0.5584], ["Ca", 0.4521, 0.083, 0.9412], ["O", 0.5662, 0.1184, 0.9031], ["Ca", 0.7759, 0.3853, 0.7786], ["O", 0.1843, 0.3454, 0.9636], ["O", 0.5865, 0.5997, 0.755], ["Ca", 0.6734, 0.7837, 0.9547], ["O", 0.5344, 0.2915, 0.7703], ["Al", 0.954, 0.5682, 0.8891], ["O", 0.5138, 0.7069, 0.7078], ["O", 0.5832, 0.3727, 0.6002], ["Ca", 0.5989, 0.5733, 0.7032], ["O", 0.9458, 0.0332, 0.9662], ["O", 0.4708, 0.1194, 0.6532], ["O", 0.2138, 0.6543, 0.6015], ["Ca", 0.3448, 0.8904, 0.8286], ["O", 0.315, 0.1613, 0.9629], ["O", 0.5637, 0.9072, 0.8066], ["O", 0.3362, 0.6824, 0.557], ["O", 0.6237, 0.1772, 0.8532], ["Ca", 0.1039, 0.2313, 0.6964], ["O", 0.4733, 0.3441, 0.8638], ["Ca", 0.5211, 0.061, 0.7811], ["Ca", 0.2843, 0.9352, 0.6371], ["O", 0.1761, 0.822, 0.5595], ["Ca", 0.8353, 0.2938, 0.8384], ["O", 0.5613, 0.4593, 0.9099], ["O", 0.4796, 0.3653, 0.7237], ["O", 0.1347, 0.6395, 0.8975], ["O", 0.7891, 0.9336, 0.8695], ["O", 0.9582, 0.1583, 0.9022], ["Ca", 0.1127, 0.9814, 0.9466], ["Al", 0.1017, 0.1302, 0.6274], ["Al", 0.5876, 0.4404, 0.7508], ["Ca", 0.5161, 0.2637, 0.8278], ["Ca", 0.7874, 0.9954, 0.7898], ["O", 0.6712, 0.2207, 0.6923], ["O", 0.5384, 0.6358, 0.8698], ["O", 0.7597, 0.1783, 0.7739], ["O", 0.4886, 0.8991, 0.6098], ["O", 0.1104, 0.4216, 0.6748], ["Ca", 0.6365, 0.2292, 0.6242], ["O", 0.0267, 0.5239, 0.5599], ["O", 0.1577, 0.3094, 0.5582], ["Ca", 0.2798, 0.4154, 0.6492], ["Ca", 0.6679, 0.3449, 0.8871], ["Ca", 0.9531, 0.1658, 0.5798], ["O", 0.4906, 0.4669, 0.5584], ["O", 0.8711, 0.0902, 0.7046], ["O", 0.1648, 0.8261, 0.964]]}, "definitions": "The barrier for holes is the channel's valence edge less the insulator's, and that for electrons is the insulator's conduction edge less the channel's. By our own rule, the glass's valence edge passes over one filled level for every 20 anions, which in oxides usually puts it 0.2 to 0.7 eV under the highest, and with nitrogen can put it further. Its conduction edge passes over up to as many empty levels that are spread over fewer than ten atoms.", "run_times": ["r²SCAN and HSE06 on the channel's crystal (4 atoms): 11 s on 16 vCPUs (Intel Xeon).", "melt, quench and vibrations of the glass with PET-MAD, 6 runs (105 atoms): 868 to 1,106 s each on 4 vCPUs (Intel Xeon).", "r²SCAN relaxation of the glass in the DFT code, 6 runs (105 atoms): 165 to 1,285 s each on 16 vCPUs (AMD EPYC, Intel Xeon).", "levels of the glass in the DFT code, once with HSE06 and twice with dielectric-dependent PBE0, 6 runs (105 atoms): 222 to 807 s each on 16 vCPUs (AMD EPYC, Intel Xeon).", "melt and quench of the insulator on the channel with PET-MAD, 10 runs (303 atoms): 1,253 to 3,545 s each on 16 vCPUs (AMD EPYC).", "r²SCAN relaxation of the stack in the DFT code, 10 runs (393 atoms): 460 to 1,473 s each on 16 vCPUs (AMD EPYC, Intel Xeon)."]}